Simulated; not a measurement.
{"material": "amorphous SiO₂/largely crystalline HfO₂ with an oxide layer of 75% Pm and 25% Ce", "family": "dipole layers between amorphous silica and largely crystalline hafnia", "design": {"dopant": "Ce", "codopant": "Pm", "share": 75}, "added_cations_1e14_per_cm2": {"Ce": 1.81, "Pm": 5.44}, "method": "Learned potentials made this structure. NEP89 quenched the two films, and PET-MAD relaxed them, and then, with every mass set to 25 u, melted the middle of the stack at 5000 K, held it at 3200 K for 4.5 ps, cooled it to 1400 K in 9 ps and then to 100 K, and relaxed it. r²SCAN in our DFT code at 500 eV (PAW, Γ point, dipole correction) then relaxed it for up to 12 steps, towards 0.12 eV/Å. Atoms tagged 0 stayed where the potentials put them, and those tagged 2 moved as one body. The undoped stacks' and crystalline oxides' values were calculated beforehand in our DFT code, with the same PAW files. A threshold shift is the vacuum step of a blank, which is the same stack with a layer of HfO₂, less this stack's. The learned potential is poor for open 4f shells, so it melted La in place of Pm, and only the DFT relaxation tells the two apart. There Pm is trivalent, with its 4f electrons held in the core, so their levels are left out of the gap.", "check_against_measurements": "This method missed its check: for six elements, differences between mean shifts were 0.32 V off, where 0.25 was allowed and predicting no change gives 0.44. That supports a large change's direction, and not its size. The other quantities are unchecked. No measured shift was compared for Ce. No measured shift was compared for Pm.", "limits": "There is no silicon channel, gate metal or fixed charge, and the layer was put at the interface by hand. The potentials have no explicit long-range electrostatics. PET-MAD's energies favour large dipoles more than r²SCAN's do, so it probably exaggerates differences between layers. The slab's free faces can set its gap. The melt's height is fixed by an assumed volume for each oxide, which the added thickness mostly repeats.", "note": "This is one small glass. Its step scatters from glass to glass by 0.6 to 1.2 V, depending on the layer, so only the mean of many is a prediction. A state's shares are as our DFT code divides it among the atoms, and another division would give other shares.", "caution": "Some of these results are doubtful; see the notes after them.", "zero_of_the_shifts": "The blank only adds HfO₂ to HfO₂, which should shift nothing, yet its vacuum step lies 0.26 ± 0.05 V from that of the stack with no layer, for an unknown cause. So the zero of these shifts is unsure by about that much, and those from the blank were mostly more negative than the measured ones.", "threshold_shift_of_all_cells_V": {"mean": -0.546, "standard_error": 0.064, "cells": 127, "mean_from_the_stack_with_no_layer": -0.279}, "r2SCAN": {"vacuum_step_hafnia_less_silica_eV": 0.082, "slab_gap_eV": 1.026, "highest_filled_state_shares": {"Si": 0.0, "O": 0.95, "Hf": 0.04, "Pm": 0.01, "Ce": 0.0}, "lowest_empty_state_shares": {"Si": 0.0, "O": 0.03, "Hf": 0.0, "Pm": 0.0, "Ce": 0.96}, "threshold_shift_V": -1.486, "largest_force_left_eV_per_angstrom": 0.17, "dopants": {"Ce": {"effective_coordination_number": 4.43, "oxygen_bond_angstrom": 2.185, "share_of_its_oxygens_on_Si": 0.44, "share_of_its_oxygens_on_Hf": 0.44}, "Pm": {"effective_coordination_number": 5.27, "oxygen_bond_angstrom": 2.383, "share_of_its_oxygens_on_Si": 0.5, "share_of_its_oxygens_on_Hf": 0.57}}, "Si_O_Si_bridges": 41, "oxygens_on_one_Si": 14, "O_O_bonds": 0}, "structure_from_the_learned_potentials": {"cell_angstrom": [10.5, 10.5, 29.0], "elements": "Si O Si O O Si Si O Si O O O O Si O Si O O O O Si O Si O O Si Si Si O O O O Si O O Si O O O Si O O O Si O Si O O O O O O O Si Si O O O O O O O Si Si Si O Si O O Si O O O Hf O O O Hf Hf O Hf O O O O O O O O O O Hf O O O Hf O O O Hf O O O O O Hf O O O Hf O Hf O Hf Hf O Hf O O O O O Hf Hf O Hf Hf O O O Hf O Hf Hf O O Hf O O O Hf O Hf Hf Pm Pm O O O Pm Pm O O Pm O O Pm Ce O Ce O O O O O", "tags": "000011000110111111111010000111101010110101001101010011001110000000001100122111212212122122211111112122112221221221221211122211112212211221222111111111111111111111111", "positions_angstrom": [[4.75, 7.036, 8.588], [2.42, 5.132, 5.842], [0.911, 1.338, 6.107], [9.968, 1.146, 5.338], [7.592, 10.356, 14.486], [7.166, 5.508, 9.224], [4.015, 5.354, 6.22], [6.361, 6.863, 8.798], [9.177, 10.267, 5.771], [10.085, 7.508, 9.63], [8.019, 9.944, 11.803], [8.077, 5.046, 7.941], [1.0, 8.787, 14.41], [3.707, 1.213, 10.586], [6.954, 1.038, 9.811], [4.252, 4.847, 13.569], [2.379, 4.386, 10.549], [9.286, 8.682, 16.813], [4.35, 1.045, 9.099], [1.828, 8.853, 9.732], [1.58, 4.841, 9.258], [4.184, 5.686, 7.829], [3.17, 8.671, 10.743], [8.884, 2.545, 8.053], [4.571, 6.675, 5.432], [6.017, 2.934, 6.195], [1.333, 4.062, 6.436], [7.436, 9.242, 13.34], [2.7, 4.118, 16.262], [10.368, 6.435, 11.965], [3.855, 10.134, 11.089], [9.097, 10.41, 7.411], [2.057, 5.329, 15.392], [2.568, 8.235, 5.451], [4.828, 2.297, 11.282], [8.727, 3.839, 7.08], [8.483, 8.014, 13.466], [5.813, 9.065, 13.268], [7.56, 3.459, 5.99], [9.767, 6.122, 10.509], [10.188, 4.301, 6.442], [4.582, 4.878, 11.976], [1.618, 2.688, 5.601], [0.97, 7.788, 8.804], [1.789, 6.39, 8.812], [8.222, 0.732, 10.812], [4.386, 8.223, 7.528], [7.584, 2.456, 14.284], [6.209, 0.022, 7.447], [9.545, 0.618, 9.831], [0.701, 8.116, 7.269], [10.209, 9.089, 5.251], [2.596, 8.17, 12.165], [8.164, 3.052, 12.917], [6.171, 10.5, 5.817], [0.667, 1.459, 7.707], [8.176, 5.87, 10.441], [6.088, 4.411, 9.818], [4.143, 7.584, 10.001], [5.818, 1.536, 5.356], [7.659, 10.104, 5.241], [1.819, 3.884, 7.957], [4.148, 8.184, 5.905], [5.887, 1.155, 8.557], [1.2, 8.951, 5.965], [4.926, 4.071, 5.802], [9.696, 1.158, 8.297], [5.078, 9.391, 5.316], [10.493, 4.817, 9.805], [5.551, 3.808, 11.238], [1.77, 10.483, 5.977], [5.759, 2.565, 7.766], [4.401, 7.848, 19.373], [4.392, 2.47, 23.335], [0.392, 9.473, 21.746], [6.868, 4.211, 20.013], [6.877, 7.685, 20.113], [5.737, 9.488, 19.641], [7.058, 7.72, 22.232], [1.486, 2.61, 18.114], [4.394, 5.968, 23.334], [3.249, 0.72, 23.756], [4.404, 0.36, 19.036], [5.691, 7.718, 23.704], [9.708, 0.485, 18.984], [0.394, 5.972, 21.746], [5.642, 9.472, 21.748], [2.038, 0.673, 16.159], [0.439, 4.22, 23.701], [8.168, 2.47, 21.943], [8.17, 5.97, 21.941], [2.848, 4.163, 18.507], [9.611, 7.905, 19.702], [6.834, 3.661, 12.186], [4.354, 4.194, 19.906], [8.216, 4.307, 18.25], [1.474, 0.728, 20.159], [5.286, 0.962, 15.947], [8.498, 4.22, 23.754], [0.252, 5.965, 19.614], [5.639, 2.471, 21.748], [3.25, 7.721, 23.756], [1.415, 9.046, 17.88], [1.669, 7.687, 20.057], [0.389, 2.469, 21.743], [9.644, 2.469, 23.331], [3.248, 4.22, 23.759], [6.849, 6.049, 18.126], [5.69, 4.219, 23.704], [9.646, 9.469, 23.334], [6.718, 0.788, 20.122], [9.643, 5.969, 23.331], [0.442, 0.721, 23.703], [2.912, 7.539, 18.014], [1.807, 4.22, 22.23], [2.92, 9.471, 21.944], [3.784, 0.543, 17.135], [5.642, 5.969, 21.747], [1.652, 5.889, 18.182], [9.604, 4.129, 19.751], [1.591, 4.248, 20.134], [8.5, 0.722, 23.758], [4.394, 9.47, 23.333], [7.057, 0.72, 22.233], [2.511, 6.808, 15.874], [0.456, 9.513, 19.65], [5.474, 5.988, 19.599], [6.779, 2.761, 17.906], [2.917, 2.471, 21.945], [2.921, 5.969, 21.944], [5.556, 2.482, 19.534], [5.69, 0.722, 23.705], [1.806, 0.719, 22.229], [0.488, 9.592, 16.132], [9.462, 2.772, 17.547], [8.169, 9.47, 21.95], [1.809, 7.72, 22.23], [1.205, 2.455, 13.8], [8.5, 7.717, 23.758], [0.441, 7.721, 23.702], [7.056, 4.22, 22.23], [9.965, 0.746, 15.777], [8.205, 7.692, 18.319], [0.117, 2.29, 19.524], [8.97, 5.88, 14.676], [0.163, 8.672, 12.36], [0.479, 5.0, 15.329], [3.821, 8.991, 16.711], [4.185, 2.631, 17.901], [5.498, 4.204, 16.305], [5.704, 1.228, 13.792], [2.253, 1.705, 11.008], [8.662, 1.94, 11.8], [7.927, 0.694, 16.891], [7.764, 4.736, 16.1], [9.35, 4.113, 13.06], [3.79, 8.12, 14.372], [1.18, 3.443, 12.136], [4.959, 6.019, 14.435], [0.676, 2.549, 16.048], [4.677, 3.416, 14.191], [9.404, 6.004, 18.012], [2.612, 5.12, 13.779], [4.201, 5.747, 17.911], [6.934, 9.328, 18.039]]}, "structure_after_r2SCAN": {"cell_angstrom": [10.5, 10.5, 29.0], "elements": "Si O Si O O Si Si O Si O O O O Si O Si O O O O Si O Si O O Si Si Si O O O O Si O O Si O O O Si O O O Si O Si O O O O O O O Si Si O O O O O O O Si Si Si O Si O O Si O O O Hf O O O Hf Hf O Hf O O O O O O O O O O Hf O O O Hf O O O Hf O O O O O Hf O O O Hf O Hf O Hf Hf O Hf O O O O O Hf Hf O Hf Hf O O O Hf O Hf Hf O O Hf O O O Hf O Hf Hf Pm Pm O O O Pm Pm O O Pm O O Pm Ce O Ce O O O O O", "tags": "000011000110111111111010000111101010110101001101010011001110000000001100122111212212122122211111112122112221221221221211122211112212211221222111111111111111111111111", "positions_angstrom": [[4.75, 7.036, 8.588], [2.42, 5.132, 5.842], [0.911, 1.338, 6.107], [9.968, 1.146, 5.338], [7.551, 10.224, 14.09], [7.17, 5.505, 9.203], [4.015, 5.354, 6.22], [6.361, 6.863, 8.798], [9.177, 10.267, 5.771], [10.11, 7.478, 9.668], [8.079, 9.654, 11.505], [8.077, 5.046, 7.941], [0.944, 8.56, 14.119], [3.665, 1.245, 10.459], [6.951, 0.988, 9.789], [4.302, 4.724, 13.284], [2.366, 4.493, 10.54], [9.325, 8.194, 16.15], [4.332, 0.98, 9.003], [1.81, 8.881, 9.696], [1.582, 4.865, 9.223], [4.184, 5.686, 7.829], [3.162, 8.71, 10.702], [8.884, 2.545, 8.053], [4.571, 6.675, 5.432], [6.017, 2.934, 6.195], [1.333, 4.062, 6.436], [7.429, 9.027, 13.025], [2.868, 3.951, 15.828], [10.406, 6.235, 11.923], [3.79, 10.197, 11.066], [9.097, 10.41, 7.411], [2.151, 5.163, 15.049], [2.568, 8.235, 5.451], [4.86, 2.258, 11.136], [8.727, 3.839, 7.08], [8.49, 7.821, 13.221], [5.808, 8.863, 12.929], [7.56, 3.459, 5.99], [9.762, 6.041, 10.47], [10.188, 4.301, 6.442], [4.69, 4.876, 11.723], [1.618, 2.688, 5.601], [0.97, 7.788, 8.804], [1.794, 6.403, 8.765], [8.218, 0.593, 10.755], [4.386, 8.223, 7.528], [7.406, 2.308, 14.263], [6.209, 0.022, 7.447], [9.573, 0.649, 9.829], [0.701, 8.116, 7.269], [10.209, 9.089, 5.251], [2.59, 8.148, 12.084], [8.12, 2.905, 12.947], [6.171, 10.5, 5.817], [0.667, 1.459, 7.707], [8.171, 5.862, 10.426], [6.172, 4.322, 9.698], [4.146, 7.627, 9.976], [5.818, 1.536, 5.356], [7.659, 10.104, 5.241], [1.819, 3.884, 7.957], [4.148, 8.184, 5.905], [5.887, 1.155, 8.557], [1.2, 8.951, 5.965], [4.926, 4.071, 5.802], [9.696, 1.158, 8.297], [5.078, 9.391, 5.316], [10.475, 4.784, 9.689], [5.646, 3.733, 11.115], [1.77, 10.483, 5.977], [5.759, 2.565, 7.766], [4.543, 7.668, 18.867], [4.541, 2.277, 22.796], [0.541, 9.28, 21.208], [7.0, 3.998, 19.478], [7.009, 7.519, 19.578], [5.886, 9.314, 19.101], [7.207, 7.527, 21.694], [1.554, 2.449, 17.611], [4.544, 5.776, 22.795], [3.398, 0.528, 23.218], [4.505, 0.16, 18.563], [5.84, 7.525, 23.166], [9.874, 0.227, 18.332], [0.543, 5.779, 21.208], [5.791, 9.279, 21.21], [1.985, 0.473, 15.788], [0.588, 4.027, 23.163], [8.317, 2.277, 21.405], [8.319, 5.777, 21.403], [2.971, 3.971, 18.023], [9.74, 7.687, 19.141], [6.918, 3.585, 12.072], [4.483, 4.002, 19.413], [8.294, 4.112, 17.741], [1.585, 0.538, 19.61], [5.244, 0.734, 15.483], [8.647, 4.027, 23.216], [0.348, 5.752, 19.083], [5.788, 2.278, 21.209], [3.399, 7.528, 23.217], [1.477, 8.808, 17.377], [1.819, 7.486, 19.515], [0.538, 2.276, 21.205], [9.793, 2.276, 22.792], [3.397, 4.028, 23.221], [6.94, 5.867, 17.634], [5.839, 4.026, 23.165], [9.795, 9.276, 22.796], [6.859, 0.613, 19.574], [9.792, 5.776, 22.793], [0.591, 0.528, 23.165], [2.995, 7.344, 17.571], [1.956, 4.027, 21.692], [3.069, 9.278, 21.406], [3.774, 0.381, 16.713], [5.791, 5.776, 21.208], [1.736, 5.671, 17.666], [9.726, 3.942, 19.208], [1.706, 4.051, 19.618], [8.649, 0.529, 23.22], [4.543, 9.277, 22.795], [7.206, 0.527, 21.694], [2.555, 6.663, 15.468], [0.573, 9.305, 19.14], [5.571, 5.814, 19.096], [6.836, 2.58, 17.351], [3.066, 2.278, 21.407], [3.07, 5.776, 21.406], [5.663, 2.285, 19.031], [5.839, 0.529, 23.167], [1.956, 0.526, 21.691], [0.415, 9.406, 15.754], [9.488, 2.532, 17.063], [8.318, 9.278, 21.412], [1.958, 7.527, 21.692], [1.439, 2.22, 13.474], [8.649, 7.524, 23.22], [0.59, 7.528, 23.164], [7.205, 4.027, 21.692], [9.915, 0.554, 15.262], [8.273, 7.49, 17.81], [0.218, 2.073, 19.014], [9.205, 5.96, 14.683], [0.115, 8.479, 12.155], [0.597, 4.771, 14.947], [3.903, 8.826, 16.272], [4.264, 2.419, 17.425], [5.593, 3.996, 15.855], [5.7, 1.042, 13.414], [2.223, 1.82, 10.745], [8.486, 1.65, 11.926], [7.874, 0.653, 16.313], [7.822, 4.605, 15.635], [9.403, 3.84, 13.076], [3.906, 7.941, 14.105], [1.158, 3.475, 12.036], [4.979, 5.854, 14.214], [0.672, 2.327, 15.606], [4.728, 3.259, 13.811], [9.498, 5.789, 17.436], [2.666, 4.978, 13.422], [4.3, 5.556, 17.433], [7.11, 9.195, 17.495]]}, "notes_on_the_results": {"known_limit": "Where our DFT code holds a lanthanide's 4f shell in the core, it uses pslibrary's PAW files with an added f projector. That projector was set by agreement with VASP, so a repeat in VASP isn't wholly independent. "}, "run_times": ["melt and quench of 2 cells with the learned potential PET-MAD, 64 runs (165 atoms): 2,588 to 6,067 s each on 4 vCPUs (AMD EPYC, Intel Xeon).", "r²SCAN relaxation in our DFT code, 128 runs (165 atoms): 529 to 2,604 s each on 16 vCPUs (AMD EPYC, Intel Xeon).", "HSE06 single point in our DFT code, 4 runs (165 atoms): 817 to 1,322 s each on 16 vCPUs (AMD EPYC, Intel Xeon)."]}